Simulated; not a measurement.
{"formula": "Cs2Hg3S4", "space_group": "Ibam", "property": "an insulator's quasiparticle gap, as photoemission measures it", "method": {"name": "a repeat of G₀W₀, starting from the crystal as relaxed in r²SCAN+rVV10", "program": "VASP 6.6.1", "settings": {"start": "r²SCAN"}, "as_run": ["G₀W₀ was repeated only on a coarser k-mesh and with the smaller bases, with no estimate of the repeat's own error. The corrections for finer meshes and for the largest basis are our DFT code's in both results, and are unchecked."], "by_quantity": ["band gap, least direct gap: G₀W₀ from r²SCAN"], "the_first_calculation_in_general": "One step of many-body perturbation theory corrects a starting functional's band edges for screened exchange and correlation. Excitons, phonons and spin–orbit coupling, which usually lower absorption edges, are left out. Started from r²SCAN it averaged 0.1 eV above 24 simple solids' measured gaps, and started from HSE06 0.3, scattering by 0.2. From r²SCAN, shallow filled d levels left gaps too narrow, by 1.4 eV in CuCl and 0.5 in ZnO, probably partly because our basis is incomplete. Our DFT code calculates the quasiparticle levels. Our own scripts extrapolate them in plane waves and k-points, interpolate the corrections onto the crystal's denser bands, and for heavy atoms may estimate spin–orbit coupling from its effect in r²SCAN."}, "notes": ["VASP repeated G₀W₀ from r²SCAN on the ground state's structure, with its own PAW files, on 3 k-points. VASP also repeated the runs that extrapolate the basis, up to a cutoff of 165 eV in the screening, on a coarse mesh. The corrections for finer meshes and higher cutoffs are our DFT code's."], "caution": "Some of these results are doubtful; see the notes after them.", "structure": {"cell": {"a": 6.252, "b": 11.627, "c": 14.379}, "sites": [["Cs", "8j", 0.2407, 0.3799, 0], ["Hg", "4a", 0, 0, 0.25], ["Hg", "8g", 0, 0.3431, 0.25], ["S", "16k", 0.2215, 0.1326, 0.1414]], "relaxed_in": "r²SCAN+rVV10", "starting_structure": "a measured one from the Crystallography Open Database"}, "values": {"band_gap_by_G₀W₀_from_r²SCAN_in_eV": 3.34, "least_direct_gap_by_G₀W₀_from_r²SCAN_in_eV": 3.34, "excess_of_the_least_direct_gap_over_the_band_gap_by_G₀W₀_from_r²SCAN_in_eV": 0}, "notes_on_the_results": {"notes": ["Band gap by G₀W₀: 3.34 eV with VASP's runs in place of those of our DFT code, against 3.30 from our DFT code alone.", "G₀W₀ was repeated only on a coarser k-mesh and with the smaller bases, with no estimate of the repeat's own error. The corrections for finer meshes and for the largest basis are our DFT code's in both results, and are unchecked."]}, "run_times": {"this_calculation": ["VASP, G₀W₀@r²SCAN quasiparticle energies with their ground state, 2 runs (18 atoms, 3 k-points): 26 min (1,296 bands, 100 eV screening cutoff) and 29 min (1,376 bands, 105 eV screening cutoff) on 16 vCPUs.", "VASP, G₀W₀@r²SCAN quasiparticle energies with their ground state (18 atoms, 3 k-points, 2,640 bands, 165 eV screening cutoff): 35 min on 60 vCPUs (Intel Xeon).", "Together these used 50 vCPU-hours."]}}